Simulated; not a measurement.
{"fragment": "WOF2", "formula": "WOF2", "face": "W(110)", "about": "Part of a network of reactions for the thermal atomic layer deposition of W on itself. The slab was cut from the crystal at rev-vdW-DF2's lattice (a = 3.172 Å), and is 6.7 Å thick, with its lowest 50% of atoms held. In rev-vdW-DF2's tests of this slab with Cl, CO and an adatom, a finer k-mesh than the energies' moved an energy of adsorption by up to 0.04 eV (2.1%), a wider cell (where the site was the same) by 0.010 eV (0.5%), and more held layers by 0.02 eV (0.8%), where the percentages are of those energies' mean size.", "method": "Plane-wave PAW DFT. rev-vdW-DF2 made the structures and vibrations, from starts that learned potentials proposed, and r²SCAN+rVV10, optB88-vdW and RPBE are single points on those structures. optB88-vdW is close kin to rev-vdW-DF2, so their agreement shows little, and RPBE has no dispersion, so it binds large fragments too weakly. A star marks what is adsorbed. Each fragment is alone in its cell on a clean face, where a film that grows is crowded and rough. Energies are electronic, with no zero-point energy unless they say so. The slab is W64, with its lowest 32 atoms held, in a cell of 1.14 nm² by 25 Å, with a dipole correction. Its k-mesh is 3×3 for structures and 3×3 for energies, which are extrapolated from a Gaussian smearing of 0.2 eV. Each energy had a search for lower electronic states. rev-vdW-DF2's also tested for a magnet, and the other methods have spin only where it found one. Free molecules and solids were relaxed in rev-vdW-DF2 too, in cells and meshes of their own, and each method has one cutoff for them and the slab. Atoms count as bonded within 1.22 times the sum of their covalent radii plus 0.1 Å, and hollows of different stacking aren't told apart. Wavenumbers are with the slab held still, so by the reduced mass the stretch of a bond to one of its atoms is too low, by up to about half where that atom is much the lighter.", "search": "The learned potential PET-MAD relaxed 112 starts, which were made by docking it at random sites. It then tried 64 changes to the lowest. Another learned potential relaxed 144 more starts. DFT relaxed 5 of the proposed structures.", "known_errors": ["Against 9 binding energies of H, O and small molecules on Ru, Rh and Ir, derived from measurements, the mean absolute error was 0.33 eV (29% of the mean size) in rev-vdW-DF2, 0.49 (43%) in r²SCAN+rVV10, 0.33 (29%) in optB88-vdW and 0.29 (25%) in RPBE. In rev-vdW-DF2, all of them were too strong. RPBE's error is mostly that of NH₃ and two alkanes, which it binds too weakly or not at all. In rev-vdW-DF2, 7 differences between them of over 0.2 eV (0.61 on average) were 25% off, and 100% had the right sign. So rev-vdW-DF2 missed our pass mark (0.2 eV and 25%, with differences under 50% off and 85% right in sign). Trends between faces are barely tested. No measured case had a halogen, a precursor or a large ligand, or was on Mo or a compound.", "In all 26 whole reactions that were checked against tabulated enthalpies (of metal halides, carbonyls and RuO₄), all four methods put the way from the gaseous precursor to the film too far uphill, by a mean 1.6 to 1.9 eV a molecule (47% to 57% of the mean size). Their spread doesn't show this error, and how it's shared among the steps is unknown.", "A random 75 early fragments were searched again, about three times as hard and from another seed. In rev-vdW-DF2 that found a state over 0.1 eV lower (3% of a mean formation energy) in 6 of them, by at most 0.8 eV. The larger ones among them had had about 50 to 65 starts on PET-MAD, where later ones have 112."], "first_starts_that_became_something_else_on_PET-MAD": {"WOF* + F*": 17, "WF2* + O*": 1}, "adsorption_energy_eV": {"reaction": "WOF2(g) → WOF2*", "rev-vdW-DF2": -4.64, "r²SCAN+rVV10": -5.07, "optB88-vdW": -4.61, "RPBE": -3.61, "range": "1.46 eV, 33% of their mean size (0.46 eV without RPBE)", "signs": "agree"}, "formation_energy_eV": {"reaction": "W(solid) + 2 HF(g) + H2O(g) → WOF2* + 2 H2(g)", "rev-vdW-DF2": -3.17, "r²SCAN+rVV10": -3.43, "optB88-vdW": -3.49, "RPBE": -2.47, "range": "1.02 eV, 32% of their mean size (0.32 eV without RPBE)", "signs": "agree"}, "desorption": {"about": "Whole, by detailed balance with an ideal gas, assuming that every collision sticks with no barrier, on 15 sites a nm². It may react sooner. The adsorbate's atoms vibrate harmonically on a rigid slab, with imaginary modes and those under 50 cm⁻¹ raised to that, which understates the entropy of what is loosely bound.", "°C": [200, 300, 400], "rev-vdW-DF2_zero_point_change_on_adsorbing_eV": 0.02, "free_energy_of_adsorption_at_10_Pa_eV": {"rev-vdW-DF2": [-3.25, -2.97, -2.69], "r²SCAN+rVV10": [-3.68, -3.4, -3.12], "optB88-vdW": [-3.22, -2.94, -2.66], "RPBE": [-2.22, -1.94, -1.66]}, "log10_rate_constant_per_s": {"rev-vdW-DF2": [-30.9, -22.4, -16.5], "r²SCAN+rVV10": [-35.4, -26.2, -19.7], "optB88-vdW": [-30.5, -22.1, -16.3], "RPBE": [-19.9, -13.4, -8.8], "range": [15.5, 12.8, 10.9], "range_without_RPBE": [4.9, 4.1, 3.4]}}, "in_rev-vdW-DF2": {"bonded": "W to 4 W; F to 1 W; O to 1 W", "bonds_to_the_slab_Å": {"W1–W(s)": [2.55, 2.72, 2.85, 2.96], "F3–W(s)": [2.1], "O4–W(s)": [1.97]}, "own_bonds_Å": {"W1–F2": 1.9, "W1–F3": 2.12, "W1–O4": 1.86}, "bader_charge_e": -0.96, "bader_charges_e": {"W1": 1.37, "F2": -0.63, "F3": -0.7, "O4": -1.0}, "work_function_eV": {"clean": 5.02, "with_it": 5.66}, "d_band_centre_of_the_bonded_atoms_when_clean_eV": 0.0, "largest_move_of_a_slab_atom_Å": 0.24, "wavenumbers_cm-1": "36 94 119 129 162 163 208 312 429 476 601 649", "poses_and_their_eV_above_it_on_the_structures_mesh": [["W to 4 W; F to 1 W; O to 1 W", 0.0], ["W to 4 W; F to 1 W; O to 2 W", 0.07], ["W to 3 W; O to 3 W", 0.26]], "structure_Å": "W1 0.00 0.00 2.04; F2 0.11 0.63 3.83; F3 -1.84 1.03 2.24; O4 1.42 -1.20 2.18; W(s) -1.07 -1.42 -0.02; W(s) -1.94 1.19 0.15; W(s) 1.72 -1.39 0.24; W(s) 0.83 1.27 -0.01"}, "run_times": ["a search for a fragment's poses with the learned potential PET-MAD (68 atoms): 307 s on 16 vCPUs (AMD EPYC).", "relaxations with a learned potential, and not DFT (68 atoms): 14 s on one shared H100.", "rev-vdW-DF2 relaxation of a slab, 6 runs (64 to 68 atoms): 78 to 684 s each on 16 vCPUs (AMD EPYC, Intel Xeon).", "rev-vdW-DF2 single point on a slab, with a search for lower electronic states, 4 runs (64 to 68 atoms): 122 to 968 s each on 16 vCPUs (AMD EPYC, Intel Xeon).", "r²SCAN+rVV10 single point on a slab, with a search for lower electronic states, 2 runs (64 to 68 atoms): 151 to 192 s each on 16 vCPUs (AMD EPYC).", "optB88-vdW single point on a slab, with a search for lower electronic states, 2 runs (64 to 68 atoms): 45 to 107 s each on 16 vCPUs (AMD EPYC, Intel Xeon).", "RPBE single point on a slab, with a search for lower electronic states, 2 runs (64 to 68 atoms): 29 to 59 s each on 16 vCPUs (AMD EPYC, Intel Xeon).", "rev-vdW-DF2 force constants of an adsorbate by finite differences in the DFT code (68 atoms): 821 s on 16 vCPUs (Intel Xeon)."]}